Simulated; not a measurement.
{"formula": "PtZn5", "space_group": "P-62m", "property": "orbital make-up of the electronic states", "method": {"name": "r²SCAN, with Löwdin's projections of the states", "program": "our DFT code", "known_error": "In our tests on 61 crystals, our DFT code and VASP agreed within 0.05 eV on a centre and 1 point on a share nine times in ten, but another choice of orbitals often changes a share by 10 to 60% of itself, and typically moves a centre by 0.1 eV, or by 0.3 for an early metal's d and 0.7 for a metal's p."}, "notes": ["Our DFT code projects the states on free atoms' orbitals, made orthogonal by Löwdin's method, and our own script averages over energy, so counts and shares are approximate.", "A shell's centre is the mean energy of the middle 80% of its filled states, over all its element's atoms, and its marks are the means around their 10% and 90% points. Its count includes its share of the bonds, so a formally empty shell has one too.", "In our tests against measurement (in arXiv:1505.05245 and arXiv:2007.11150), r²SCAN put the d states of Zn and Cd 1.6 to 3.2 eV too high.", "Energies are from the Fermi level, and states are counted down to −12 eV, or −17 for Zn 3d. A shell may have gaps between its marks, so its centre is a mean and needn't be a level. Weight in a distant band can pull a mark far out, and the centre too.", "Densities of states are of both spins, and are converged to about 5%, except beside narrow peaks and in dips. Those at the Fermi level are averaged over about 0.1 eV, so beside a steep edge they take in its tail.", "These states are calculated without spin–orbit coupling, which would split Pt 5d."], "caution": "Some of these results are doubtful; see the notes after them.", "values": {"filled_shells": {"Pt 5d": {"electrons_per_atom": 9.4, "centre_eV": -3.62, "lower_mark_eV": -6.1, "upper_mark_eV": -2.0}, "Zn 3d": {"electrons_per_atom": 10.0, "centre_eV": -7.78, "lower_mark_eV": -8.5, "upper_mark_eV": -7.1}}, "states_at_the_fermi_level_per_eV_per_atom": 0.24, "mean_states_per_eV_per_atom_in_ranges_from_the_fermi_level": {"−1.5 to 0 eV": 0.3, "−0.3 to 0 eV": 0.27, "0 to 0.3 eV": 0.23, "0 to 1.5 eV": 0.19}, "shares_at_the_fermi_level_percent": {"Pt 5d": 12, "Zn 3d": 2, "the rest": 86}, "states_at_the_fermi_level_per_eV_per_atom_of_its_element": {"Pt 5d": 0.17, "Zn 3d": 0.007}}, "structure": {"cell": {"a": 4.751, "c": 4.29}, "sites": [["Pt", "1a", 0, 0, 0], ["Zn", "2c", "1/3", "2/3", 0], ["Zn", "3g", 0.3346, 0, 0.5]], "relaxed_in": "r²SCAN", "starting_structure": "a calculated one from the Alexandria database"}, "ground_state": {"method": "r²SCAN", "program": "our DFT code", "energy_above_hull_meV_per_atom": 31, "magnetic_order": "none"}, "notes_on_the_results": {"notes": ["Within 1.5 eV of the Fermi level the density of states, per eV and atom and averaged over about 0.1 eV, is highest (0.34) at −1.40 eV. Within 1.5 eV of the Fermi level it is lowest (0.15) at +1.00 eV.", "The rest of the states lies in shells that aren't named, such as most elements' outer s, or in no orbital, as between the atoms. At the Fermi level it is so large that the named shells are a poor description. Most metals' empty p shells aren't projected on, so their neighbours' counts and shares take in part of that weight."]}, "run_times": {"this_property": ["Our DFT code, r²SCAN single point with density of states (6 atoms, 648 k-points, 3,840-point k-mesh for the density of states): 38 s on 4 vCPUs (AMD EPYC)."]}}